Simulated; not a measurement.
{"formula": "Li2RhF6", "space_group": "P4_2/mnm", "property": "magnetic ground state among collinear orders", "method": {"name": "r²SCAN", "program": "dft", "known_error": "On insulators without a U in our tests, it told rightly whether a magnet has a net moment or is an antiferromagnet in 124 of 135, missed measured ordered moments by 0.4 μB on average, and gave an order to 9 of 22 that really have none. Its competing phases and elements may have used one too. Put on one zero, their energies agreed within 0.13 meV per atom in nine of ten, but about one magnetic run in fifty ended in another state."}, "notes": ["The moments are spins alone, and a site's is that within a sphere whose radius is about 0.4 of its atom's shortest bond. That holds only a third to three quarters of a 4d or 5d ion's spin.", "A label such as F1 counts that element's sites, in the structure's order."], "caution": "Some of these results are doubtful; see the notes after them.", "values": {"magnetic_order": "ferromagnetic", "kind_of_order_is_decided_in_this_method": false, "net_moment_μB_per_formula_unit": 1.0, "magnetisation_T": 0.12, "site_moments_μB": {"Rh": 0.58, "F1": 0.07}, "list_of_orders": [{"order": "spins opposed in all of the Rh–Rh pairs at 4.61 Å and half at 5.57 Å", "energy_meV_per_magnetic_atom": -0.2}, {"order": "spins opposed in half of the Rh–Rh pairs at 4.61 Å and half at 5.57 Å", "energy_meV_per_magnetic_atom": -0.1}, {"order": "parallel spins", "energy_meV_per_magnetic_atom": 0}, {"order": "spins opposed in none of the Rh–Rh pairs at 4.61 Å and half at 5.57 Å", "energy_meV_per_magnetic_atom": 0.1}]}, "structure": {"cell": {"a": 4.609, "c": 9.041}, "sites": [["Li", "4e", 0, 0, 0.3335], ["Rh", "2a", 0, 0, 0], ["F", "4f", 0.2917, 0.2917, 0], ["F", "8j", 0.3042, 0.3042, 0.3401]], "relaxed_in": "r²SCAN", "starting_structure": "a measured one from the Crystallography Open Database"}, "ground_state": {"method": "r²SCAN", "program": "dft", "energy_above_hull_meV_per_atom": 0}, "notes_on_the_results": {"notes": ["By their coarse meshes of k-points, the list's energies can be several meV off.", "The lowest orders that were compared lie within 1 meV per magnetic atom of each other, so in this method the crystal would order only below about 10 K, if at all, unless other pairs of spins couple more strongly.", "The magnetic order is undecided, since the lowest states are too close to rank with confidence. One of them has opposed spins and no net moment, and the values are for another.", "No state is clearly lower than this one, of those found from six collinear starts. The list's distances and energies, per Rh, are from rougher runs with fewer k-points, on the structure relaxed from parallel spins. With the full k-points, and relaxed only where that promised a gain, the best other state lies 0.2 meV per Rh lower. That is so slight that parallel spins are shown by convention. The gap depends on the order: in r²SCAN and on the same k-points, another state, with opposed spins and no net moment, has a gap that is 0.16 eV wider. The list leaves out further states, from +0.1 up.", "Without a U, the gap in r²SCAN of a compound with moments on an open d shell can be several times too narrow.", "The ground state leaves out spin–orbit coupling, which is strong on Rh, and can change or remove the moments, and with them the order and any gap."]}}